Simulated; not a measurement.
{"formula": "MgCr2S4", "space_group": "Fd-3m", "property": "refractive index and optical absorption", "method": {"name": "r²SCAN by independent particles, moved to HSE06's gap, without excitons, local fields, phonons or spin–orbit coupling", "program": "dft", "known_error": "We have no test on magnets, and in our tests on 54 other crystals with direct gaps over 1.2 eV, it missed the refractive index measured below the gap by 3% on average."}, "notes": ["In a magnet one shift for all transitions is crude, and those within an ion's own shell, which colour many such crystals, are missing.", "HSE06 can open a false gap in a magnetic chalcogenide, pnictide or intermetallic compound of V, Cr, Fe, Co or Ni that is really a metal, or make a real gap far too wide: in one of our tests three times the measured one.", "The onsets share the error of HSE06's gap. In our tests on 44 magnetic insulators of 3d metals, HSE06 missed the measured gap, mostly an edge of absorption, by 0.7 eV on average, and was usually too wide.", "The remaining notes are on the crystal's structure and ground state.", "r²SCAN can choose the wrong magnetic order, or give one to a crystal that really has none."], "caution": "Some of these results are doubtful; see the notes after them.", "values": {"refractive_index_at_long_wavelengths": 2.55, "electronic_permittivity": 6.51, "refractive_index_at_589_nm": 2.74, "abbe_number": null, "onset_of_direct_absorption_at_1_per_μm_eV": 2.89, "onset_above_band_gap_eV": 0.49, "onset_of_direct_absorption_at_10_per_μm_eV": 3.24, "direct_absorption_at_589_nm_per_μm": 0, "efficiency_of_an_ideal_solar_cell_0.5_μm_thick_by_direct_absorption_percent": 4.7}, "structure": {"origin_choice": 2, "cell": {"a": 10.179}, "sites": [["Mg", "8a", 0.125, 0.125, 0.125], ["Cr", "16d", 0.5, 0.5, 0.5], ["S", "32e", 0.2626, 0.2626, 0.2626]], "relaxed_in": "r²SCAN", "starting_structure": "a calculated one from the Materials Project"}, "ground_state": {"method": "r²SCAN", "program": "dft", "energy_above_hull_meV_per_atom": 0, "magnetic_order": "ferromagnetic"}, "notes_on_the_results": {"notes": ["Every transition is moved up by 1.11 eV, which makes the least direct gap 2.87 eV, as in HSE06. The band gap in HSE06 is 2.40 eV, and without phonons nothing is absorbed between the two.", "The transition across r²SCAN's least direct gap, at X, is weak: its Kane energy 2|p|²/m is 0.14 eV, as a mean over polarisations. Several states lie at each end, and the Kane energy is summed over those at one end. The first transition at that point whose mean Kane energy is 1 eV or more lies 0.37 eV higher.", "Up to 10 eV, the mean ε₂, smoothed, has peaks of 8.6 at 4.1 eV, 7.4 at 4.7 eV and 8.4 at 5.8 eV.", "The index rises by 0.1893 from 656 to 486 nm, for an Abbe number of 9.2, which doesn't count, since with phonons the crystal would absorb some of that light across its indirect gap.", "Sunlight (AM1.5G) offers 7.5 mA/cm² above the band gap of 2.40 eV, of which a film 500 nm thick on a mirror, with no reflection at its front, absorbs 2.5 by direct transitions. With only the radiative loss of a perfect absorber with that gap, a film's efficiency would be 4.7%. With so indirect a gap a real film also absorbs with a phonon's help, as silicon does, and could be far more efficient.", "The remaining notes are on the crystal's structure and ground state.", "Without a U, the gap in r²SCAN of a compound with moments on an open d shell can be several times too narrow."]}, "run_times": {"this_property": ["HSE06 single point with band energies (14 atoms, 3×3×3 k-mesh, bands at 4 k-points, spin-polarised): 34 s on 16 vCPUs (AMD EPYC).", "r²SCAN single point with independent-particle optics, 2 runs (14 atoms, 6×6×6 k-mesh, spin-polarised): 34 s (1 k-point for the optics, 43 empty bands) and 5.5 min (72 empty bands) on 4 vCPUs (AMD EPYC).", "Together these used 33 vCPU-minutes."]}}